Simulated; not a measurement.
{"formula": "Sr2Pt6SiB", "space_group": "R-3m", "property": "orbital make-up of the electronic states", "method": {"name": "r²SCAN, with Löwdin's projections of the states", "program": "our DFT code", "known_error": "In our tests on 61 crystals, our DFT code and VASP agreed within 0.05 eV on a centre and 1 point on a share nine times in ten, but another choice of orbitals often changes a share by 10 to 60% of itself, and typically moves a centre by 0.1 eV, or by 0.3 for an early metal's d and 0.7 for a metal's p."}, "notes": ["Our DFT code projects the states on free atoms' orbitals, made orthogonal by Löwdin's method, and our own script averages over energy, so counts and shares are approximate.", "A shell's centre is the mean energy of the middle 80% of its filled states, over all its element's atoms, and its marks are the means around their 10% and 90% points. Its count includes its share of the bonds, so a formally empty shell has one too.", "Energies are from the Fermi level, and states are counted down to −12 eV, or −17 for Si 3p and B 2p. A shell may have gaps between its marks, so its centre is a mean and needn't be a level. Weight in a distant band can pull a mark far out, and the centre too.", "Densities of states are of both spins, and are converged to about 5%, except beside narrow peaks and in dips. Those at the Fermi level are averaged over about 0.1 eV, so beside a steep edge they take in its tail.", "The rest of the states lies in shells that aren't named, such as most elements' outer s, or in no orbital, as between the atoms. Most metals' empty p shells aren't projected on, so their neighbours' counts and shares take in part of that weight.", "The empty d shell of Sr is projected on for the shares, and not for the counts.", "The d shell of Sr is wide enough to take in part of the neighbours' states, so its weight at the Fermi level can be too high.", "These states are calculated without spin–orbit coupling, which would split Pt 5d."], "structure": {"cell": {"a": 5.888, "c": 18.041}, "sites": [["Sr", "6c", 0, 0, 0.2849], ["Pt", "18h", 0.1538, 0.8462, 0.106], ["Si", "3a", 0, 0, 0], ["B", "3b", 0, 0, 0.5]], "relaxed_in": "r²SCAN", "starting_structure": "a calculated one from the Alexandria database"}, "values": {"filled_shells": {"Pt 5d": {"electrons_per_atom": 9.1, "centre_eV": -3.29, "lower_mark_eV": -5.6, "upper_mark_eV": -1.5}, "Si 3p": {"electrons_per_atom": 3.0, "centre_eV": -4.15, "lower_mark_eV": -7.1, "upper_mark_eV": -1.1}, "B 2p": {"electrons_per_atom": 2.8, "centre_eV": -4.73, "lower_mark_eV": -7.3, "upper_mark_eV": -0.6}}, "states_at_the_fermi_level_per_eV_per_atom": 0.21, "mean_states_per_eV_per_atom_in_ranges_from_the_fermi_level": {"−1.5 to 0 eV": 0.52, "−0.3 to 0 eV": 0.28, "0 to 0.3 eV": 0.19, "0 to 1.5 eV": 0.32}, "shares_at_the_fermi_level_percent": {"Pt 5d": 39, "Sr 4d": 15, "Si 3p": 8, "B 2p": 8, "the rest": 30}, "states_at_the_fermi_level_per_eV_per_atom_of_its_element": {"Sr 4d": 0.16, "Pt 5d": 0.14, "Si 3p": 0.18, "B 2p": 0.18}}, "ground_state": {"method": "r²SCAN", "program": "our DFT code", "energy_above_hull_meV_per_atom": 28, "magnetic_order": "none"}, "notes_on_the_results": {"notes": ["Within 1.5 eV of the Fermi level the density of states, per eV and atom and averaged over about 0.1 eV, is highest (1.25) at the lower end of that range. Within 1.5 eV of the Fermi level it is lowest (0.18) at +0.25 eV."]}, "run_times": {"this_property": ["Our DFT code, r²SCAN single point with density of states, 2 runs (10 atoms, 7×7×7 k-mesh, 14×14×14 k-mesh for the density of states): 27 s each on 16 vCPUs (AMD EPYC).", "Of these, the runs added for the analysis of the shells (methods run: r²SCAN) used 7.2 vCPU-minutes.", "Of these, the runs added for the analysis of the Fermi level (methods run: r²SCAN) used 7.2 vCPU-minutes.", "A calculation may also rest on runs that weren't added for it."]}}